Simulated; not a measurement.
{"material": "amorphous Sb₄₁Te₃₀S₂₉", "family": "selector and phase-change alloys", "design": {"base": "Sb", "second": "S", "second_percent": 29, "third": "Te", "third_percent": 30, "fourth": null, "fourth_percent": 0}, "nominal_atomic_percent": {"S": 29.0, "Sb": 41.0, "Te": 30.0}, "method": "One cell of this glass, which learned potentials quenched from the melt and DFT then relaxed. One cell's values scatter about the glass's. The melts were cooled under a load, which was chosen to bring six trial glasses near their measured densities. So fast a quench leaves more disorder than a real glass has, and the composition may really crystallise or unmix. VASP then calculated the cells in r²SCAN+rVV10 at one k-point, without spin. A cell counts as relaxed if no force is over 0.15 eV/Å. A learned potential proposes how the ions follow a strain or a field, and directions in which it slides are pinned. That can leave one cell's modulus a fifth too high. The moduli are Voigt's averages, an upper bound. Neighbours are counted within 0.4 Å of the sum of their covalent radii but not across four-membered rings, and their means are over the atoms. The mean bond length averages each kind of bond's median. The formation energy is from the elements' crystals and molecules, whose runs had their own cutoff and k-meshes, with no correction. The electrons' responses are plain r²SCAN's. The spectrum is of independent electrons on a finer mesh, with the empty bands raised by HSE06's shift. Tauc's line is fitted where α is 100,000 to 400,000 per cm. The index is at 1550 nm, from that spectrum alone. The index leaves out the defects' absorption, below the Tauc gap or under 0.25 eV in r²SCAN. A nearly gapless cell's index can be a fifth from the others'.", "check_against_measurements": {"summary": "Against measurements on chalcogenide films and glasses, this method's mean error, and its root-mean-square error in a change, were: density 3% low and 4% (32 cases, and 1 with no value); Young's modulus 14% low and 20% (32 cases); index 7% high and 11% (18 cases); dielectric constant κ 4% high and 24% (8 cases, and 2 with no value); Tauc gap 22% low and 29% (27 cases). Over amorphous materials of all sorts, they were 1% high and 2% for 50 bond lengths, and 1% high and 13% for 53 coordination numbers. Between like materials the Tauc gap did no better than predicting no change. There were too few cases to judge dielectric constant κ. No formation energy or thermal conductivity was compared.", "properties": {"density": {"bar": "met", "least_change_taken_as_resolved": "10%"}, "Young's modulus": {"bar": "missed, with an error in a change of 20%, against a bar of 13% and 44% for predicting no change", "least_change_taken_as_resolved": "22%"}, "refractive index": {"bar": "missed, with an error in a change of 11%, against a bar of 3.5% and 22% for predicting no change", "least_change_taken_as_resolved": "13%"}, "mean bond length": {"bar": "missed, with an error in a change of 2.7% among films, against a bar of 2% and 22% for predicting no change", "least_change_taken_as_resolved": "4%"}, "mean coordination number": {"bar": "missed, with an error in a change of 13% (15% among films), against a bar of 10% and 69% for predicting no change", "least_change_taken_as_resolved": "17%"}}, "failed": {"Tauc gap, between like materials": "an error in a change of 29%, against a bar of 9% and 24% for predicting no change"}}, "atoms_in_the_cell": {"S": 28, "Sb": 40, "Te": 29}, "density_g_per_cm3": 5.144, "youngs_modulus_gpa": 19.769, "mean_coordination": 2.495, "mean_bond_length_angstrom": 2.701, "formation_energy_ev_per_atom": -0.1, "bulk_modulus_gpa": 17.327, "shear_modulus_gpa": 7.546, "failures": [], "structure_from_the_learned_potential": {"cubic_cell_side_angstrom": 14.363, "positions_angstrom": {"S": [[13.143, 11.218, 9.985], [6.024, 3.18, 11.167], [0.103, 4.518, 4.124], [6.997, 8.393, 12.794], [0.953, 3.79, 11.799], [4.95, 0.359, 9.229], [12.437, 2.948, 6.979], [0.7, 9.354, 7.813], [9.894, 9.56, 10.29], [4.026, 7.735, 8.086], [8.101, 11.765, 11.96], [12.736, 0.599, 9.657], [6.999, 5.287, 3.551], [4.102, 9.663, 11.194], [6.038, 0.065, 12.632], [11.511, 2.376, 3.462], [0.81, 6.535, 14.275], [1.146, 7.401, 10.613], [7.042, 4.388, 0.148], [3.34, 1.856, 13.233], [0.984, 5.424, 7.621], [11.152, 9.457, 2.636], [3.176, 6.214, 4.686], [11.917, 9.853, 6.241], [9.808, 12.802, 8.821], [4.013, 3.683, 2.063], [4.235, 8.913, 0.68], [4.026, 1.235, 4.873]], "Sb": [[10.323, 5.411, 7.434], [13.855, 2.125, 4.12], [3.523, 2.292, 9.833], [3.487, 0.174, 2.659], [9.335, 10.461, 7.746], [2.348, 7.952, 12.837], [13.31, 7.918, 6.855], [6.906, 4.946, 9.564], [7.037, 1.007, 10.578], [0.694, 13.08, 8.379], [10.315, 0.162, 4.292], [5.412, 5.658, 1.467], [12.218, 8.741, 10.019], [2.241, 9.65, 5.935], [10.494, 12.002, 11.024], [5.011, 1.818, 0.76], [7.546, 7.946, 2.512], [5.668, 10.306, 13.634], [4.266, 12.377, 10.436], [2.708, 5.863, 9.364], [0.197, 12.834, 1.34], [3.075, 10.637, 2.186], [13.194, 1.926, 13.655], [10.816, 1.438, 0.771], [0.174, 10.962, 12.023], [2.1, 4.231, 5.652], [6.178, 12.204, 5.512], [9.196, 9.373, 13.45], [12.079, 7.211, 1.872], [5.832, 8.441, 9.932], [11.173, 0.791, 7.741], [8.087, 13.536, 13.68], [13.827, 5.782, 12.357], [13.833, 2.762, 8.979], [13.194, 10.486, 3.963], [2.285, 3.965, 13.908], [5.253, 6.629, 6.009], [6.207, 2.273, 5.128], [9.64, 8.457, 4.512], [8.598, 4.036, 2.092]], "Te": [[1.622, 1.362, 7.645], [9.94, 0.797, 12.317], [4.665, 3.741, 7.665], [8.893, 5.39, 11.639], [11.058, 5.955, 4.182], [7.403, 0.209, 6.602], [11.176, 5.692, 10.147], [8.585, 3.281, 8.012], [11.107, 13.185, 1.927], [0.64, 1.693, 1.427], [12.636, 8.779, 12.781], [8.874, 11.566, 4.95], [5.597, 12.65, 2.716], [1.495, 12.128, 4.789], [2.808, 12.611, 0.111], [0.31, 9.91, 1.272], [8.32, 7.41, 7.38], [12.574, 13.592, 5.868], [7.656, 1.4, 2.738], [5.49, 9.003, 4.486], [3.301, 12.0, 7.768], [12.028, 4.428, 14.244], [9.637, 6.88, 0.499], [4.262, 5.84, 12.688], [1.677, 13.541, 11.039], [6.587, 10.833, 8.553], [12.995, 12.895, 13.372], [0.235, 8.032, 4.289], [7.892, 10.611, 1.307]]}}, "structure_relaxed_by_dft": {"cubic_cell_side_angstrom": 14.513, "positions_angstrom": {"S": [[13.424, 11.116, 10.245], [6.558, 3.017, 11.481], [0.278, 4.517, 4.075], [7.012, 8.501, 12.712], [0.792, 3.807, 11.92], [4.704, 0.65, 9.716], [12.55, 2.984, 6.935], [0.686, 9.42, 7.901], [10.2, 9.663, 10.323], [3.966, 7.804, 8.122], [8.575, 11.804, 12.204], [12.833, 0.597, 9.569], [6.962, 5.442, 3.559], [4.138, 9.655, 11.287], [6.264, 14.3, 12.894], [11.89, 2.624, 3.239], [0.855, 6.476, 14.328], [1.196, 7.502, 10.704], [7.092, 4.459, 0.171], [3.388, 1.817, 13.134], [0.902, 5.472, 7.668], [11.106, 9.568, 2.841], [3.19, 6.263, 4.78], [12.179, 10.37, 6.363], [9.934, 12.812, 8.776], [4.04, 3.734, 1.986], [4.385, 9.085, 0.576], [4.013, 1.507, 4.927]], "Sb": [[10.389, 5.03, 7.256], [14.231, 2.149, 3.834], [4.103, 2.807, 10.987], [3.6, 0.334, 2.732], [9.429, 10.453, 7.984], [2.427, 7.882, 12.839], [13.178, 8.264, 7.131], [7.314, 5.265, 9.629], [7.141, 0.71, 10.748], [0.695, 13.212, 8.359], [9.978, 14.183, 4.449], [5.417, 5.718, 1.419], [12.55, 8.785, 10.062], [2.125, 9.508, 5.901], [10.813, 12.234, 11.007], [5.282, 1.9, 0.868], [7.454, 8.175, 2.578], [5.668, 10.43, 13.492], [4.018, 12.869, 10.616], [2.705, 5.884, 9.314], [0.306, 12.905, 1.331], [3.306, 10.731, 2.141], [13.041, 1.913, 13.732], [10.988, 1.53, 1.227], [0.01, 10.806, 12.525], [2.149, 4.251, 5.772], [6.078, 12.3, 5.617], [9.287, 9.356, 13.52], [12.117, 7.526, 1.773], [5.904, 8.504, 10.074], [11.313, 0.879, 7.666], [8.488, 13.706, 13.807], [13.856, 5.848, 12.444], [14.068, 2.734, 8.915], [13.376, 10.675, 4.154], [2.218, 4.008, 13.951], [5.205, 6.606, 6.204], [6.213, 2.45, 5.433], [9.659, 8.399, 4.548], [8.625, 4.229, 2.185]], "Te": [[1.613, 1.3, 7.625], [10.055, 0.768, 12.054], [4.75, 4.028, 7.777], [9.461, 5.743, 11.527], [11.047, 5.989, 4.16], [7.228, 0.189, 6.78], [11.622, 5.644, 9.825], [8.643, 3.082, 8.403], [11.165, 13.311, 1.994], [0.66, 1.745, 1.109], [12.551, 8.798, 13.367], [8.792, 11.63, 4.997], [5.686, 12.932, 2.825], [1.427, 12.135, 4.963], [2.94, 12.912, 0.199], [0.524, 10.07, 1.213], [8.386, 7.122, 7.626], [12.516, 13.817, 5.659], [7.49, 1.587, 2.835], [5.387, 9.184, 4.485], [3.319, 12.148, 7.964], [12.069, 4.514, 14.276], [9.572, 6.917, 0.631], [4.388, 5.747, 12.719], [1.362, 13.582, 11.153], [6.704, 10.91, 8.8], [13.062, 12.999, 13.605], [0.173, 8.144, 4.29], [7.921, 10.708, 1.141]]}}, "run_times": ["melt and quench on a learned NEP in LAMMPS, and an anneal on PET-MAD-S 1.6, 6 runs (97 to 103 atoms): 1,112 to 1,325 s each on 4 vCPUs (AMD EPYC).", "r²SCAN+rVV10 relaxation in VASP, 6 runs (97 to 103 atoms): 553 to 2,649 s each on 16 vCPUs (AMD EPYC, Intel Xeon).", "r²SCAN response to a field in VASP, with no result, 2 runs: 8,145 to 10,188 s each on 16 vCPUs (AMD EPYC).", "r²SCAN+rVV10 elastic constants in VASP, 6 runs (97 to 103 atoms): 823 to 1,496 s each on 16 vCPUs (AMD EPYC, Intel Xeon).", "HSE06 levels in VASP, 4 runs (97 to 103 atoms): 168 to 231 s each on 16 vCPUs (AMD EPYC, Intel Xeon).", "r²SCAN optical spectrum in VASP, 4 runs (97 to 103 atoms): 453 to 1,005 s each on 16 vCPUs (AMD EPYC, Intel Xeon).", "r²SCAN response to a field in VASP, 2 runs (97 to 103 atoms): 1,130 to 2,507 s each on 16 vCPUs (AMD EPYC, Intel Xeon).", "r²SCAN+rVV10 force constants in VASP, 2 runs (97 to 103 atoms): 724 to 726 s each on 16 vCPUs (AMD EPYC)."]}